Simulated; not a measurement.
{"formula": "ScZr2Zn", "space_group": "Cm", "property": "electric field gradients and quadrupole couplings", "method": {"name": "r²SCAN", "program": "dft", "known_error": "In our tests on 74 crystals, 83 quadrupole couplings of various elements lay typically 10% from the measured ones, and within 25% four times in five, though small ones can be far off."}, "notes": ["The gradients are for atoms at rest. Vzz is the tensor's principal value of largest size. A coupling is the size of eQVzz/h, for the isotope's tabulated quadrupole moment Q (Stone, IAEA, INDC(NDS)-0833, 2021). A site's number counts its element's sites in the structure's order."], "caution": "Some of these results are doubtful; see the notes after them.", "structure": {"cell": {"a": 10.983, "b": 3.243, "c": 5.21, "beta": 115.16}, "sites": [["Sc", "2a", 0, 0, 0], ["Zr", "2a", 0.2186, 0, 0.632], ["Zr", "2a", 0.4451, 0, 0.4496], ["Zn", "2a", 0.7257, 0, 0.0986]], "relaxed_in": "r²SCAN", "starting_structure": "a calculated one from the Alexandria database"}, "values": {"sites": {"Sc": {"Vzz_1e21_V_per_m2": -0.75, "asymmetry": 0.27, "Vzz_axis": "at 74° to its shortest bond (to Zn)", "isotope": "45Sc", "quadrupole_coupling_size_MHz": 4.01, "highest_NQR_line_MHz": 0.853}, "Zr1": {"Vzz_1e21_V_per_m2": 1.95, "asymmetry": 0.03, "isotope": "91Zr", "quadrupole_coupling_size_MHz": 8.28, "highest_NQR_line_MHz": 2.48}, "Zr2": {"Vzz_1e21_V_per_m2": 6.71, "asymmetry": 0.46, "isotope": "91Zr", "quadrupole_coupling_size_MHz": 28.6, "highest_NQR_line_MHz": 8.26}, "Zn": {"Vzz_1e21_V_per_m2": -2.52, "asymmetry": 0.46, "isotope": "67Zn", "quadrupole_coupling_size_MHz": 7.44, "highest_NQR_line_MHz": 2.15}}}, "ground_state": {"method": "r²SCAN", "program": "dft", "energy_above_hull_meV_per_atom": 88, "magnetic_order": "none"}, "notes_on_the_results": {"notes": ["At Zr1, Zr2 and Zn, a coarser mesh of k-points may change the gradient by up to a quarter, or by 0.04 × 10²¹ V/m² where it is small."]}, "run_times": {"this_property": ["r²SCAN single point with electric field gradients, 2 runs (4 atoms): 24 s (5,184 k-points) and 42 s (12,288 k-points) on 16 vCPUs (AMD EPYC)."]}}